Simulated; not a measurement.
{"molecule": "AlH3(CO)", "what": "The cross section and rate for the ionisation of carbonyltrihydridoaluminium by electrons, with its polarisability, in the gas", "formula": "CH3AlO", "ligands": {"CO": "carbonyl"}, "about": "Each species is calculated as one molecule in vacuum, in its lowest form found. Molecules are chosen to fill series, and some have never been made.", "series": ["The ions of MH3(CO), in the gas", "The ions of Al(CO)X3, in the gas", "The ions of AlH3L (L neutral), in the gas"], "method": {"structure": "The lowest form found of the neutral, a singlet, from starts that the learned potential OrbMol-v2 proposed. It was relaxed in ωB97X-D3(BJ), in PySCF.", "cross_section": "The binary-encounter-Bethe (BEB) model of Kim and Rudd (Phys. Rev. A 50, 3954), a formula with no fitted constant, on the binding and kinetic energies of Hartree–Fock orbitals from PySCF 2.15.1. Those are in def2-TZVP. The level with the largest share (98%) of the orbital that ωB97X-D3(BJ)'s ion lacks is moved to ωB97M-V's vertical ionisation energy, as is any that lies above that, and the others keep Hartree–Fock's energies, which are often too deep. The rates depend strongly on those levels, so they're rougher than the peak. It's the total over all the ions that a collision gives, but leaves out excitation followed by autoionisation. Orbitals of like energies are listed together. Atoms beyond Ne have that basis uncontracted, and SBKJC core potentials, after Huo and Kim (Chem. Phys. Lett. 319, 576). Ionisation from those cores is left out.", "on_G₀W₀'s_levels": "The same sum, on ωB97X-D3(BJ)'s orbitals in that basis, with their binding energies from PySCF's G₀W₀ (density-fitted, by analytic continuation), and with no level moved. Each estimates a band of the photoelectron spectrum, without spin–orbit coupling, though beyond about 20 eV a real band often breaks up into satellites. Levels that DFT puts deeper than 40 eV only keep DFT's energies, and are marked so. A level's make-up is Löwdin's, in the free atoms' orbitals.", "dipole_and_polarisability": "ωB97M-V without its VV10 term, in PySCF, with all electrons in x2c-TZVPPall and diffuse functions. The polarisability is the electronic part alone, from the dipole in small static fields."}, "checks_against_measurements": ["On 13 measured peak cross sections of main-group molecules (etchants, CO2 and halides of Si, Ga, Ge and Sn), BEB on Hartree–Fock's levels is off by a mean of 1.54 Å² (20.6%), and it misses the limits that were set beforehand (20% in values, 50% in their differences, and 85% of those with the right sign). Its mean signed error is -9.8%, and its largest is 3.71 Å². Its differences between related molecules are 38% off, and 10 of the 11 that are clearly not zero have the right sign. On those 13, BEB on G₀W₀'s levels is off by 22.7%, and misses the limits too. On 7 more (alcohols, oxides of nitrogen and C2H2), which are too few to judge, the two are off by 12.5% and 20.6%, or 16.1% and 19.5% with a rough value for SiMe4.", "The rates, and the cross sections away from the peak, aren't checked.", "On 240 measured photoelectron bands up to 20 eV, of 50 small closed-shell molecules with no metal (matched in order), G₀W₀ is off by a mean of 0.24 eV (1.6%) and at most 1.0 eV, which passes the limit of 3% that was set beforehand. On 58 measured first bands of closed shells, many with heavy atoms, G₀W₀ is off by a mean of 0.15 eV (1.3%) and at most 0.5 eV, which passes the limit of 3% that was set beforehand. Radicals' aren't checked.", "On 16 measured polarisabilities (of hydrides, halides, three metallocenes and OsO4), ωB97M-V is off by a mean of 0.31 Å³ (3.6%), which passes the limit of 6% that was set beforehand, as do its trends. It had no case like this one, so this counts as unchecked."], "vertical_ionisation_energy_eV": {"ωB97M-V": 10.83, "PBE0-D3(BJ)": 10.63, "r²SCAN-D4": 10.51, "B2GP-PLYP-D3(BJ)": 10.76, "CCSD(T)": 10.89}, "Hartree–Fock_orbitals_[binding_eV,kinetic_eV,electrons]": [[11.4, 12.7, 4, "moved to the ionisation energy"], [14.1, 16.8, 2], [19.0, 37.0, 2], [19.0, 53.4, 4], [23.4, 71.0, 2], [43.1, 79.1, 2], [311.0, 436.2, 2], [564.0, 794.4, 2]], "BEB_cross_section_Å²": {"12 eV": 0.394, "15 eV": 1.44, "20 eV": 3.04, "30 eV": 5.31, "50 eV": 6.83, "70 eV": 7.01, "100 eV": 6.66, "200 eV": 5.13, "500 eV": 2.97, "1000 eV": 1.79}, "its_peak": {"eV": 66, "Å²": 7.02}, "BEB_rate_coefficient_for_Maxwellian_electrons_m³_per_s": {"kT = 2 eV": {"value": 2.1e-16, "with_the_methods'_highest_and_lowest_ionisation_energies": [2e-16, 2.6e-16]}, "kT = 3 eV": {"value": 1.8e-15, "with_the_methods'_highest_and_lowest_ionisation_energies": [1.7e-15, 2e-15]}, "kT = 5 eV": {"value": 1.1e-14, "with_the_methods'_highest_and_lowest_ionisation_energies": [1.1e-14, 1.2e-14]}, "kT = 10 eV": {"value": 5.4e-14, "with_the_methods'_highest_and_lowest_ionisation_energies": [5.4e-14, 5.7e-14]}}, "on_G₀W₀'s_levels": {"G₀W₀_levels_[binding_eV,kinetic_eV,electrons,make-up]": [[11.1, 13.0, 4, "65% H 1s, 30% Al 3p"], [13.4, 19.0, 2, "48% H 1s, 26% Al 3s"], [17.4, 35.4, 2, "27% C 2p, 25% C 2s"], [18.3, 55.6, 4, "70% O 2p, 27% C 2p"], [21.1, 70.5, 2, "57% O 2p, 21% O 2s"], [37.4, 80.3, 2, "57% O 2s"], [284.5, 435.3, 2, "99% C 1s", "DFT's"], [527.3, 793.7, 2, "100% O 1s", "DFT's"]], "BEB_cross_section_Å²": {"12 eV": 0.296, "15 eV": 1.36, "20 eV": 3.05, "30 eV": 5.42, "50 eV": 7.03, "70 eV": 7.23, "100 eV": 6.89, "200 eV": 5.33, "500 eV": 3.08, "1000 eV": 1.86}, "its_peak": {"eV": 66, "Å²": 7.24}, "BEB_rate_coefficient_for_Maxwellian_electrons_m³_per_s": {"kT = 2 eV": 1.9e-16, "kT = 3 eV": 1.6e-15, "kT = 5 eV": 1.1e-14, "kT = 10 eV": 5.5e-14}, "agreement": "Its first level, at 11.06 eV, is 2% above ωB97M-V's vertical ionisation energy. Its peak is 3% above that on Hartree–Fock's levels, and its rate at kT = 3 eV is 6% below theirs."}, "in_ωB97M-V": {"dipole_moment_D": 2.13, "mean_polarisability_Å³": 7.06}, "atoms_in_ωB97X-D3(BJ)_Å": "Al 0.000 0.000 0.000; H -0.017 -0.701 -1.426; H -1.273 0.824 0.476; H 1.075 -0.459 1.077; C 1.146 1.779 -0.666; O 1.726 2.677 -0.997", "run_times": ["ωB97X-D3(BJ) relaxations of a neutral species, with its vibrations, and its single points in four functionals and with spin–orbit coupling, and its ions at that structure, its Hartree–Fock orbitals and its dipole in small fields, in PySCF (6 atoms): 279 s on 4 vCPUs (AMD EPYC).", "ωB97X-D3(BJ) single points of a neutral and its cation, with the neutral's Hartree–Fock orbitals and G0W0 levels, in PySCF (6 atoms): 20 s on 4 vCPUs (Intel Xeon)."]}